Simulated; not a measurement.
{"formula": "Hf6TiIn", "space_group": "P4/mmm", "property": "orbital make-up of the electronic states", "method": {"name": "r²SCAN, with Löwdin's projections of the states", "program": "our DFT code", "known_error": "In our tests on 61 crystals, our DFT code and VASP agreed within 0.05 eV on a centre and 1 point on a share nine times in ten, but another choice of orbitals often changes a share by 10 to 60% of itself, and typically moves a centre by 0.1 eV, or by 0.3 for an early metal's d and 0.7 for a metal's p."}, "notes": ["Our DFT code projects the states on free atoms' orbitals, made orthogonal by Löwdin's method, and our own script averages over energy, so counts and shares are approximate.", "A shell's centre is the mean energy of the middle 80% of its filled states, over all its element's atoms, and its marks are the means around their 10% and 90% points. Its count includes its share of the bonds, so a formally empty shell has one too.", "Energies are from the Fermi level, and states are counted down to −17 eV. A shell may have gaps between its marks, so its centre is a mean and needn't be a level. Weight in a distant band can pull a mark far out, and the centre too.", "Densities of states are of both spins, and are converged to about 5%, except beside narrow peaks and in dips. Those at the Fermi level are averaged over about 0.1 eV, so beside a steep edge they take in its tail.", "The rest of the states lies in shells that aren't named, such as most elements' outer s, or in no orbital, as between the atoms. Most metals' empty p shells aren't projected on, so their neighbours' counts and shares take in part of that weight.", "These states are calculated without spin–orbit coupling, which would split Hf 5d and In 5p."], "values": {"filled_shells": {"Hf 5d": {"electrons_per_atom": 3.1, "centre_eV": -1.55, "lower_mark_eV": -3.6, "upper_mark_eV": -0.3}, "Ti 3d": {"electrons_per_atom": 2.7, "centre_eV": -1.24, "lower_mark_eV": -2.7, "upper_mark_eV": -0.2}, "In 5s": {"electrons_per_atom": 1.1, "centre_eV": -6.45, "lower_mark_eV": -7.8, "upper_mark_eV": -3.6}, "In 5p": {"electrons_per_atom": 2.6, "centre_eV": -2.61, "lower_mark_eV": -5.1, "upper_mark_eV": -0.7}}, "states_at_the_fermi_level_per_eV_per_atom": 1.19, "mean_states_per_eV_per_atom_in_ranges_from_the_fermi_level": {"−1.5 to 0 eV": 1.06, "−0.3 to 0 eV": 1.18, "0 to 0.3 eV": 1.2, "0 to 1.5 eV": 1.09}, "shares_at_the_fermi_level_percent": {"Hf 5d": 68, "Ti 3d": 16, "In 5p": 4, "the rest": 11}, "states_at_the_fermi_level_per_eV_per_atom_of_its_element": {"Hf 5d": 1.09, "Ti 3d": 1.49, "In 5s": 0.028, "In 5p": 0.43}}, "structure": {"cell": {"a": 4.384, "c": 8.912}, "sites": [["Hf", "1a", 0, 0, 0], ["Hf", "1b", 0, 0, 0.5], ["Hf", "4i", 0, 0.5, 0.2434], ["Ti", "1c", 0.5, 0.5, 0], ["In", "1d", 0.5, 0.5, 0.5]], "relaxed_in": "r²SCAN", "starting_structure": "a calculated one from the Alexandria database"}, "ground_state": {"method": "r²SCAN", "program": "our DFT code", "energy_above_hull_meV_per_atom": 46, "magnetic_order": "none"}, "notes_on_the_results": {"notes": ["Within 1.5 eV of the Fermi level the density of states, per eV and atom and averaged over about 0.1 eV, is highest (1.64) at +0.90 eV. It stays above half of that from +0.68 to +1.48 eV. Within 1.5 eV of the Fermi level it is lowest (0.59) at +0.55 eV."]}, "run_times": {"this_property": ["Our DFT code, r²SCAN single point with density of states (8 atoms, 256 k-points, 1,800-point k-mesh for the density of states): 26 s on 16 vCPUs (Intel Xeon)."]}}